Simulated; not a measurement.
{"formula": "KAg11V4O16", "space_group": "Cmce", "property": "relaxed structure and ground state", "method": {"name": "revPBE+D3", "program": "dft", "in_general": "The crystal is relaxed with density functional theory in a plane-wave PAW code, using revPBE+D3, with spin. That is revPBE, a GGA functional, with the D3(BJ) correction for dispersion forces. DFT starts from a learned potential's guess (PET-MAD or PET-OMat) where that lies near the starting structure, and from the starting structure too where the guess goes far. A few collinear magnetic orders are tried wherever a moment survives, and the relaxation keeps the starting symmetry unless such an order lowers it. All this is at 0 K, for perfectly ordered crystals, without zero-point energy, spin–orbit coupling or a Hubbard U."}, "values": {"volume_Å3_per_atom": 14.17, "density_g_per_cm3": 6.17, "formation_energy_eV_per_atom": -1.066, "band_gap_eV": 0.8, "least_direct_gap_eV": 0.8, "magnetic_order": "none"}, "structure": {"cell": {"a": 16.337, "b": 10.56, "c": 10.512}, "sites": [["K", "4a", 0, 0, 0], ["Ag", "4b", 0.5, 0, 0], ["Ag", "8e", 0.25, 0.2236, 0.25], ["Ag", "16g", 0.1259, 0.0136, 0.2934], ["Ag", "16g", 0.1373, 0.2132, 0.4712], ["V", "8d", 0.2276, 0, 0], ["V", "8f", 0, 0.2391, 0.7398], ["O", "8f", 0, 0.0968, 0.243], ["O", "8f", 0, 0.1894, 0.5804], ["O", "16g", 0.0856, 0.1791, 0.815], ["O", "16g", 0.1674, 0.0943, 0.0938], ["O", "16g", 0.2151, 0.1028, 0.5993]], "relaxed_in": "revPBE+D3", "starting_structure": "a measured one from the Crystallography Open Database", "before_relaxation": {"space_group": "Pbca", "cell": {"a": 10.545, "b": 16.533, "c": 10.629}, "sites": [["K", "4a", 0, 0, 0], ["Ag", "4b", 0, 0, 0.5], ["Ag", "8c", 0.0185, 0.133, 0.2771], ["Ag", "8c", 0.0263, 0.632, 0.7862], ["Ag", "8c", 0.2149, 0.6259, 0.9903], ["Ag", "8c", 0.2156, 0.1233, 0.4781], ["Ag", "8c", 0.2449, 0.2462, 0.7547], ["V", "8c", 0.0012, 0.2316, 0.9866], ["V", "8c", 0.2405, 0.001, 0.7363], ["O", "8c", 0.0813, 0.6674, 0.421], ["O", "8c", 0.0836, 0.0002, 0.6836], ["O", "8c", 0.0892, 0.2055, 0.5844], ["O", "8c", 0.104, 0.1804, 0.8909], ["O", "8c", 0.104, 0.7136, 0.1089], ["O", "8c", 0.185, 0.0844, 0.1836], ["O", "8c", 0.1846, 0.5846, 0.6779], ["O", "8c", 0.2436, 0.0029, 0.8977]]}}, "measured": ["The calculation began from the structure of COD 1509622 (Jansen and Kovalevskiy, Zeitschrift fuer Anorganische und Allgemeine Chemie, 2006, doi:10.1002/zaac.200500411)."], "notes_on_the_results": {"notes": ["Relaxed KAg₁₁V₄O₁₆: space group Cmce, 64 atoms in the primitive cell, 14.17 Å³ per atom, 6.17 g/cm³", "The crystal began in space group Pbca with 128 atoms in the primitive cell, and ended within 0.03 Å of this higher symmetry.", "Neighbours: K has 12 O at 2.75 to 3.39 Å [distorted KO₁₂ icosahedron]. Ag1 has 4 O (2 at 2.17 and 2 at 2.89 Å, the nearest two 180° apart) and 8 Ag (4 at 2.99 and 4 at 3.19 Å). Ag2 has 6 O (2 at 2.49, 2 at 2.53 and 2 at 2.96 Å) and 4 Ag (2 at 2.97 and 2 at 3.04 Å). Ag3 has 4 O at 2.22 to 2.42 Å and 3 Ag (1 at 2.82, 1 at 2.99 and 1 at 3.04 Å) [AgO₄, with angles of 85 to 157°]. Ag4 has 4 O (2 at 2.17 to 2.19 and 2 at 2.46 to 2.53 Å, the nearest two 166° apart), 3 Ag (1 at 2.82, 1 at 2.97 and 1 at 3.19 Å) and 1 V at 3.17 Å. V1 and V2 have 4 O at 1.71 to 1.77 Å [VO₄ tetrahedron, angles 107 to 116°]. O1 and O3 have 1 V at 1.73 Å, 3 Ag (2 at 2.17 to 2.42 and 1 at 2.89 to 2.96 Å) and 1 K at 2.75 to 3.05 Å. O2 has 1 V at 1.76 Å, 3 Ag (1 at 2.17 and 2 at 2.53 Å) and 1 K at 3.39 Å. O4 has 1 V at 1.71 Å, 3 Ag (1 at 2.36, 1 at 2.46 and 1 at 2.53 Å) and 1 K at 3.07 Å. O5 has 1 V at 1.77 Å and 3 Ag (1 at 2.19, 1 at 2.22 and 1 at 2.49 Å). The shortest K–Ag distance is 3.71 Å and K–V 3.72 Å.", "DFT ends in this structure both from the starting structure and from a learned potential's guess.", "Formation energy: −1.066 eV per atom, from bcc K (space group Im-3m), fcc Ag (space group Fm-3m), bcc V (space group Im-3m) and O₂ molecules.", "Magnetism: no moments. No lower state came from starting with parallel or opposed spins.", "Band gap (revPBE+D3): 0.80 eV, direct, at the zone-boundary point k = (1, 0, 0). The valence bands are as high at a point near k = (1, 0, 0.33), to within 0.01 eV. Here k is in the reciprocal axes of the conventional cell."]}, "run_times": {"this_calculation": ["The learned potential PET-OMat, first guess at the structure, which DFT may not use (128 atoms): 26 s on 4 vCPUs (AMD EPYC).", "revPBE+D3 single point, 12 runs: from 32 s (64 atoms, 48 k-points) to 8.0 min (128 atoms, 32 k-points) on 16 vCPUs, summing to 21 min.", "revPBE+D3 single point (64 atoms, 16 k-points, light settings): 35 s on 4 vCPUs (Intel Xeon).", "revPBE+D3 relaxation, 5 runs: from 38 s (64 atoms, 3×3×3 k-mesh, 2 steps) to 5.2 min (128 atoms, 18 k-points, 6 steps) on 16 vCPUs, summing to 14 min.", "revPBE+D3 single point with band energies, 2 runs (64 atoms, 36 k-points): 41 s (bands at 33 k-points) and 42 s (bands at 18 k-points) on 16 vCPUs (AMD EPYC).", "s-dftd3, D3 dispersion energies at several volumes (64 atoms): 1 s on 4 vCPUs (Intel Xeon).", "Together these used 9.7 vCPU-hours."]}}